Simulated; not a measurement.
{"formula": "V3RuIr6", "space_group": "P2_1/m", "property": "orbital make-up of the electronic states", "method": {"name": "r²SCAN, with Löwdin's projections of the states", "program": "our DFT code", "known_error": "In our tests on 61 crystals, our DFT code and VASP agreed within 0.05 eV on a centre and 1 point on a share nine times in ten, but another choice of orbitals often changes a share by 10 to 60% of itself, and typically moves a centre by 0.1 eV, or by 0.3 for an early metal's d and 0.7 for a metal's p."}, "notes": ["Our DFT code projects the states on free atoms' orbitals, made orthogonal by Löwdin's method, and our own script averages over energy, so counts and shares are approximate.", "A shell's centre is the mean energy of the middle 80% of its filled states, over all its element's atoms, and its marks are the means around their 10% and 90% points. Its count includes its share of the bonds, so a formally empty shell has one too.", "Energies are from the Fermi level, and states are counted down to −12 eV, or −17 for V 3d. A shell may have gaps between its marks, so its centre is a mean and needn't be a level. Weight in a distant band can pull a mark far out, and the centre too.", "Densities of states are of both spins, and are converged to about 5%, except beside narrow peaks and in dips. Those at the Fermi level are averaged over about 0.1 eV, so beside a steep edge they take in its tail.", "The rest of the states lies in shells that aren't named, such as most elements' outer s, or in no orbital, as between the atoms. Most metals' empty p shells aren't projected on, so their neighbours' counts and shares take in part of that weight.", "These states are calculated without spin–orbit coupling, which would split Ir 5d.", "The remaining notes are on the crystal's structure and ground state.", "r²SCAN can give a metal moments that are too large, or that the real one lacks, and can choose the wrong order."], "caution": "The crystal's structure or ground state is in some doubt; see the notes after the results.", "structure": {"cell": {"a": 7.201, "b": 4.318, "c": 9.383, "beta": 109.27}, "sites": [["V", "2e", 0.0881, 0.25, 0.2329], ["V", "2e", 0.3012, 0.25, 0.0316], ["V", "2e", 0.6942, 0.25, 0.6306], ["Ru", "2e", 0.9036, 0.25, 0.4338], ["Ir", "2e", 0.0968, 0.25, 0.7318], ["Ir", "2e", 0.2961, 0.25, 0.531], ["Ir", "2e", 0.4948, 0.25, 0.3303], ["Ir", "2e", 0.5005, 0.25, 0.8335], ["Ir", "2e", 0.6997, 0.25, 0.1319], ["Ir", "2e", 0.8921, 0.25, 0.929]], "relaxed_in": "r²SCAN", "starting_structure": "a calculated one from the Alexandria database"}, "values": {"filled_shells": {"V 3d": {"electrons_per_atom": 3.9, "centre_eV": -2.28, "lower_mark_eV": -5.5, "upper_mark_eV": -0.5}, "Ru 4d": {"electrons_per_atom": 7.2, "centre_eV": -3.35, "lower_mark_eV": -6.2, "upper_mark_eV": -0.9}, "Ir 5d": {"electrons_per_atom": 7.9, "centre_eV": -3.76, "lower_mark_eV": -6.3, "upper_mark_eV": -1.2}}, "states_at_the_fermi_level_per_eV_per_atom": 0.55, "mean_states_per_eV_per_atom_in_ranges_from_the_fermi_level": {"−1.5 to 0 eV": 0.93, "−0.3 to 0 eV": 0.57, "0 to 0.3 eV": 0.58, "0 to 1.5 eV": 0.94}, "shares_at_the_fermi_level_percent": {"Ir 5d": 41, "V 3d": 37, "Ru 4d": 12, "the rest": 11}, "states_at_the_fermi_level_per_eV_per_atom_of_its_element": {"V 3d": 0.67, "Ru 4d": 0.67, "Ir 5d": 0.37}}, "ground_state": {"method": "r²SCAN", "program": "our DFT code", "energy_above_hull_meV_per_atom": 30, "magnetic_order": "ferromagnetic", "kind_of_order_is_decided_in_this_method": false}, "notes_on_the_results": {"notes": ["Within 1.5 eV of the Fermi level the density of states, per eV and atom and averaged over about 0.1 eV, is highest (1.51) at the upper end of that range. Within 1.5 eV of the Fermi level it is lowest (0.55) at the Fermi level.", "The remaining notes are on the crystal's structure and ground state.", "The magnetic order is undecided, since the lowest states are too close to rank with confidence."]}, "run_times": {"this_property": ["Our DFT code, r²SCAN single point with density of states (20 atoms, 192 k-points, 1,200-point k-mesh for the density of states, spin-polarised): 12 min on 16 vCPUs (Intel Xeon)."]}}